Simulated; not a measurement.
{"formula": "Rb2TlHoF6", "space_group": "I4/m", "property": "refractive index and optical absorption", "method": {"name": "r²SCAN by independent particles, moved to HSE06's gap, without excitons, local fields, phonons or spin–orbit coupling", "program": "our DFT code", "known_error": "We have no test with 4f electrons held in the core, and in our tests on 54 other crystals with direct gaps over 1.2 eV, it missed the refractive index measured below the gap by 3% on average."}, "notes": ["The 4f electrons of Ho are held in the core, so every transition from or to them is missing, and the real crystal can absorb light below these onsets.", "The onsets share the error of HSE06's gap. In our tests on ten halides of Tl or Pb, HSE06 without spin–orbit coupling missed the measured gap by 0.3 eV on average, either way.", "In our tests on five halides of Tl or Pb, HSE06's gap with the coupling was 0.4 to 1.0 eV narrower than the measured one.", "Coordinates of k are in the reciprocal axes of the conventional cell.", "The remaining notes are on the crystal's structure and ground state.", "Ho is calculated as trivalent, with its 4f electrons held in the core, so their moment and levels are left out. Its PAW file is pslibrary's, regenerated with an added f projector that was set by agreement with VASP.", "The gap in r²SCAN is usually too narrow, but the 4f levels that are left out, above all Pr's and Tb's, can really lie inside a wide gap, and make the real one narrower still.", "With spin–orbit coupling a gap in r²SCAN is usually too narrow, so it needn't be nearer the real one than the gap without.", "The ground state's values with spin–orbit coupling are our DFT code's without it, plus the changes that VASP finds in r²SCAN, since our DFT code can't add it with our PAW files that hold 4f electrons in the core."], "caution": "Some of these results are doubtful; see the notes after them.", "structure": {"cell": {"a": 6.532, "c": 9.638}, "sites": [["Rb", "4d", 0, 0.5, 0.25], ["Tl", "2a", 0, 0, 0], ["Ho", "2b", 0, 0, 0.5], ["F", "4e", 0, 0, 0.2762], ["F", "8h", 0.1996, 0.3639, 0]], "relaxed_in": "r²SCAN", "starting_structure": "a calculated one, made by putting other elements into a structure from the Materials Project or the Crystallography Open Database and relaxing it with the learned potential PET-OMat"}, "values": {"refractive_index_at_long_wavelengths": 1.54, "electronic_permittivity": 2.38, "refractive_index_at_589_nm": 1.56, "birefringence_at_long_wavelengths": 0.006, "birefringence_at_589_nm": 0.006, "abbe_number": 46, "onset_of_direct_absorption_at_1_per_μm_eV": 6.21, "onset_above_band_gap_eV": 0.07, "onset_of_direct_absorption_at_10_per_μm_eV": 6.29, "direct_absorption_at_589_nm_per_μm": 0, "efficiency_of_an_ideal_solar_cell_0.5_μm_thick_by_direct_absorption_percent": 0.0}, "ground_state": {"method": "r²SCAN", "program": "our DFT code", "energy_above_hull_meV_per_atom": 32, "magnetic_order_without_4f_moments": "none"}, "notes_on_the_results": {"notes": ["Every transition is moved up by 0.74 eV, which makes the least direct gap 6.21 eV, as in HSE06. The band gap in HSE06 is 6.14 eV, and without phonons nothing is absorbed between the two.", "The transition across r²SCAN's least direct gap, at the zone-boundary point k = (0.5, 0, 0.5), is allowed: its Kane energy 2|p|²/m is 2.09 eV, as a mean over polarisations (2.0 across c and 2.3 along c).", "Up to 13 eV, the mean ε₂, smoothed by 0.1 eV, has peaks of 2.0 at 6.5 eV, 3.4 at 7.3 eV, 1.9 at 9.3 eV and 2.6 at 10.9 eV.", "Spin–orbit coupling, which is left out, narrows the least direct gap by an estimated 0.29 eV, and may move the onsets by as much.", "The remaining notes are on the crystal's structure and ground state.", "The ground state's band edges weren't searched for again with spin–orbit coupling, so its gap with that may be too wide."]}, "run_times": {"this_property": ["Our DFT code, HSE06 single point with band energies (10 atoms, 3×3×3 k-mesh, bands at 6 k-points): 39 s on 16 vCPUs (Intel Xeon).", "Our DFT code, r²SCAN single point with independent-particle optics (10 atoms, 75 k-points, 87 bands, k·p interpolation between the k-points): 36 s on 4 vCPUs (Intel Xeon).", "Our DFT code, r²SCAN single point with independent-particle optics (10 atoms, 75 k-points, 1 k-point for the optics, 29 empty bands): 16 s on 4 vCPUs (Intel Xeon).", "Together these used 14 vCPU-minutes."]}}